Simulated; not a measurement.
{"formula": "CdSiN2", "space_group": "I-42d", "property": "Bader charges", "method": {"name": "r²SCAN, with Bader's analysis of the density", "program": "our DFT code", "known_error": "In our tests on over 100 crystals, our DFT code's and VASP's mean charges of an element differed by 0.01 e in the median, and by about 0.3 e at most, in perchlorates, where our DFT code's match a calculation with all the electrons."}, "notes": ["A Bader charge is not an oxidation state: in a salt it's usually smaller, and in an alloy it also counts how the atoms share the space.", "Our own script averages the atoms' charges, and gives any maximum of the density on a bond between two like atoms of a non-metal or metalloid to those atoms.", "The remaining notes are on the crystal's structure and ground state.", "The gap in r²SCAN is typically 20 to 30% too narrow, by our tests."], "structure": {"cell": {"a": 4.801, "c": 8.165}, "sites": [["Cd", "4a", 0, 0, 0], ["Si", "4b", 0, 0, 0.5], ["N", "8d", 0.3429, 0.25, 0.125]], "relaxed_in": "r²SCAN", "starting_structure": "a calculated one from the Alexandria database"}, "values": {"mean_charges_e": {"Cd": 1.05, "Si": 3.17, "N": -2.11}, "mean_basin_volumes_Å3": {"Cd": 15.2, "Si": 3.2, "N": 14.3}}, "ground_state": {"method": "r²SCAN", "program": "our DFT code", "energy_above_hull_meV_per_atom": 23, "magnetic_order": "none"}, "notes_on_the_results": {"notes": ["The remaining notes are on the crystal's structure and ground state.", "Another structure of this formula, one from the Materials Project in space group Pna2_1, lies 6 meV per atom below the crystal."]}, "run_times": {"this_property": ["Our DFT code, r²SCAN single point with Bader charges (8 atoms, 432 k-points): 14 s on 4 vCPUs (AMD EPYC)."]}}